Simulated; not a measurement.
{"formula": "SrFe2(P2O7)2", "space_group": "P-1", "property": "electronic permittivity and Born charges", "method": {"name": "HSE06 perturbation theory, with the ions held, on the structure from r²SCAN+U (U = 2.5 eV on Fe), in its magnetic order", "program": "dft", "known_error": "In our tests of HSE06 on 15 magnetic insulators, beside four in which it gave no value or didn't finish, the electronic permittivity was typically 6% from the measured one, and no crystal's mean error was much over 10%, except in two compounds of Eu, whose values were 20 and 51% too high."}, "notes": ["The indices and the reflectance, at normal incidence, hold well below the gap and above the vibrations, and the polarisability is by Clausius and Mossotti's relation. A single permittivity is a mean over directions, and the single index and the reflectance follow from the mean electronic permittivity. The principal indices are listed lowest first, and the birefringence is their spread.", "Tensors have x along a and y in the plane of a and b, and a Born tensor is that of the atom at its site's listed position, with a row for each direction of the field. An element's sites are numbered in the structure's order.", "The structure's stability wasn't tested in HSE06.", "The remaining notes are on the crystal's structure and ground state.", "In our tests on oxides, the gap in r²SCAN with a U missed measured ones by 0.5 eV on average, and was about as often too wide as too narrow.", "r²SCAN+U can choose the wrong magnetic order, or give one to a crystal that really has none."], "structure": {"cell": {"a": 4.815, "b": 7.146, "c": 7.849, "alpha": 89.91, "beta": 87.62, "gamma": 72.87}, "sites": [["Sr", "1a", 0, 0, 0], ["Fe", "1b", 0, 0, 0.5], ["Fe", "1e", 0.5, 0.5, 0], ["P", "2i", 0.036, 0.3796, 0.2448], ["P", "2i", 0.3814, 0.2306, 0.7013], ["O", "2i", 0.0896, 0.1936, 0.3449], ["O", "2i", 0.112, 0.6474, 0.9198], ["O", "2i", 0.1793, 0.1005, 0.7078], ["O", "2i", 0.1899, 0.447, 0.6508], ["O", "2i", 0.3125, 0.4336, 0.2084], ["O", "2i", 0.3819, 0.8205, 0.4355], ["O", "2i", 0.4912, 0.2401, 0.8823]], "relaxed_in": "r²SCAN+U (U = 2.5 eV on Fe)", "starting_structure": "a measured one from the Crystallography Open Database"}, "values": {"electronic_permittivity": 3.03, "refractive_index": 1.74, "principal_refractive_indices": [1.714, 1.734, 1.77], "birefringence": 0.056, "reflectance_below_the_gap": 0.073, "electronic_polarisability_Å3_per_formula_unit": 24.8, "electronic_permittivity_tensor": [[3.07, 0.03, -0.09], [0.03, 3.0, 0.01], [-0.09, 0.01, 3.0]], "born_charges_e": [{"site": "Sr", "mean": 2.57, "tensor": [[2.14, -0.08, -0.22], [0.02, 2.96, -0.09], [-0.03, -0.1, 2.6]]}, {"site": "Fe1", "mean": 4.15, "tensor": [[4.18, -0.32, 0.15], [0.24, 4.23, -0.17], [-0.89, 0, 4.06]]}, {"site": "Fe2", "mean": 3.73, "tensor": [[4.19, 0.19, -0.78], [0.03, 3.25, -0.06], [0.37, 0.24, 3.76]]}, {"site": "P1", "mean": 4.09, "tensor": [[4.18, 0.35, 0.19], [-0.09, 4.26, -0.31], [-0.5, -0.75, 3.82]]}, {"site": "P2", "mean": 3.91, "tensor": [[4.23, -0.08, -0.24], [-0.11, 3.82, 0.78], [0.11, 0.74, 3.67]]}, {"site": "O1", "mean": -1.99, "tensor": [[-1.23, -0.41, 0.16], [-0.42, -2.67, 1.13], [0.36, 1.25, -2.06]]}, {"site": "O2", "mean": -1.9, "tensor": [[-2.11, 0.23, -0.78], [0.25, -1.67, 0.05], [-0.75, 0.09, -1.93]]}, {"site": "O3", "mean": -1.89, "tensor": [[-2.3, -0.75, -0.22], [-0.84, -1.61, -0.26], [-0.3, -0.29, -1.75]]}, {"site": "O4", "mean": -1.84, "tensor": [[-1.4, 0.79, 0.08], [0.84, -2.88, -0.3], [0.21, -0.43, -1.22]]}, {"site": "O5", "mean": -1.88, "tensor": [[-2.68, -0.55, 0.88], [-0.42, -1.22, 0.33], [0.91, 0.38, -1.74]]}, {"site": "O6", "mean": -1.87, "tensor": [[-2.35, 0.72, 0.88], [0.83, -1.53, -0.7], [0.86, -0.55, -1.74]]}, {"site": "O7", "mean": -1.86, "tensor": [[-1.6, -0.19, -0.53], [-0.17, -1.72, -0.56], [-0.64, -0.5, -2.25]]}]}, "ground_state": {"method": "r²SCAN+U", "program": "dft", "energy_above_hull_meV_per_atom": 0, "magnetic_order": "ferrimagnetic"}, "notes_on_the_results": {"notes": ["The remaining notes are on the crystal's structure and ground state.", "Its opposed Fe moments are equal, as in an antiferromagnet, and it counts as ferrimagnetic only because no symmetry relates their sites."]}, "run_times": {"this_property": ["HSE06 single point (21 atoms, 24 k-points, spin-polarised): 29 s on 16 vCPUs (AMD EPYC).", "HSE06 DFPT permittivity and Born charges with their ground state (21 atoms, 24 k-points, spin-polarised): 11 min on 32 vCPUs (AMD EPYC).", "Together these used 6.2 vCPU-hours."]}}